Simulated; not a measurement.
{"series": "Knocking atoms off bare W(110), then modified (added Cl: 1 in the cell, or 1.2 per nm²), along the normal", "what_changes": "the kicked atoms", "about": "These values are gathered from the members' own records, and the series may have further members that aren't given here. A pair of members is compared in the methods that have both. The methods disagree on it if two put it in opposite orders, each by more than any stated margin, and it's otherwise too close to tell if one is within that margin. Signs are counted likewise. A percentage is null where the mean size is within the margin. Agreement between methods doesn't show that they're right.", "quantities": [{"quantity": "the least kick that takes it off, in eV", "methods_and_checks": ["Molecular dynamics in r²SCAN in VASP, on few k-points, with each threshold found to within 3%. Where surfaces are compared, each has one site, chosen for its few bonds to the host, and beside a foreign atom if any is. It needn't be the easiest site. A group's atoms all get the same velocity, and the threshold for a recoil of just one of them could be quite different. A sample was searched again in other functionals. Three thresholds in r²SCAN were checked against electron-beam damage. A threshold's largest part is the energy to free an atom, which was checked by 24 elements' cohesive energies, without zero-point or spin–orbit terms. In r²SCAN those are a mean of 0.36 eV (6%) off, and the differences between elements 0.51 eV (25%), of which 94% have the right sign. The three thresholds meet the marks that were set beforehand, but those differences miss theirs, of 20%, so a comparison between elemental solids is rough."], "members": [{"member": "Cl from atom 60, with 3 bonds to W", "r²SCAN": 4.32}, {"member": "WCl from atom 48, with 12 bonds to W", "note": "Its own record lists doubts.", "r²SCAN": 11.6}]}, {"quantity": "the frozen removal energy, in eV", "methods_and_checks": ["In VASP, on few k-points. The energy to take the kicked atoms far away with every atom frozen, theirs and the slab's, as single points on the r²SCAN structure. The slab and the free atoms are each neutral, and each the lowest that a few starting spins led to. The other methods start from r²SCAN's electronic states, and only rVV10 has long-range dispersion. Nothing relaxes, so it's more than a desorption energy. It can't be measured."], "members": [{"member": "Cl from atom 60, with 3 bonds to W", "r²SCAN": 4.26, "r²SCAN+rVV10": 4.43, "PBEsol": 4.59, "RPBE": 3.73}, {"member": "WCl from atom 48, with 12 bonds to W", "note": "Its own record lists doubts.", "r²SCAN": 10.79, "r²SCAN+rVV10": 11.33, "PBEsol": 12.08, "RPBE": 9.65}], "agreement": {"margin": 0.1, "all methods": {"on_each_member's_sign": {"agree": 2, "disagree": 0}, "on_each_pair's_order": {"agree": 1, "disagree": 0}}, "r²SCAN+rVV10 against r²SCAN": {"on_each_member's_sign": {"agree": 2, "disagree": 0}, "on_each_pair's_order": {"agree": 1, "disagree": 0}, "mean_difference": 0.355, "mean_absolute_difference_as_percent_of_the_mean_size": 4.7, "mean_absolute_difference_in_changes_between_members_as_percent_of_their_mean_size": 5.7}, "PBEsol against r²SCAN": {"on_each_member's_sign": {"agree": 2, "disagree": 0}, "on_each_pair's_order": {"agree": 1, "disagree": 0}, "mean_difference": 0.81, "mean_absolute_difference_as_percent_of_the_mean_size": 10.8, "mean_absolute_difference_in_changes_between_members_as_percent_of_their_mean_size": 14.7}, "RPBE against r²SCAN": {"on_each_member's_sign": {"agree": 2, "disagree": 0}, "on_each_pair's_order": {"agree": 1, "disagree": 0}, "mean_difference": -0.835, "mean_absolute_difference_as_percent_of_the_mean_size": 11.1, "mean_absolute_difference_in_changes_between_members_as_percent_of_their_mean_size": 9.3}}}]}